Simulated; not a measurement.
{"formula": "Ni2ZnGe", "space_group": "P4/mmm", "property": "optical response and colour of a metal", "method": {"name": "r²SCAN", "program": "dft", "known_error": "In our tests on 21 metals, its reflectance near 633 nm missed the measured one by 4 percentage points in the median, but by 19 to 28 in copper, TiN and AuAl₂, and in an earlier test by 38 in VN."}, "notes": ["The spectrum is that of independent particles, without local fields or spin–orbit coupling. The free electrons' damping isn't calculated, but taken as 0.1 eV. The transitions between bands are smeared by 0.1 eV, and their lifetimes, which would smooth peaks and dips, are left out.", "A reflectance is a flat surface's at normal incidence, and the colour is that of its mirror reflection in daylight. They and ε are means over polarisations. The film is free-standing and has that mean ε, and the sunlight is AM1.5G. The sphere is far smaller than the wavelength, and a value for a range is a mean over photon energy. The dip is the lowest clear local minimum from 390 to 750 nm, and its place is only rough.", "The lowest plasmon is taken as the first energy at which ε₁ rises through zero with an ε₂ under 2, or under 5 if that zero is sharp. The strongest peak of energy loss can lie far higher. Over 8 eV ε₁ often grazes zero, so the plasmon can be many eV wide, and another zero could have counted. Its energy hasn't been tested against measurement."], "caution": "The crystal's structure or ground state is in some doubt; see the notes after the results.", "structure": {"cell": {"a": 3.99, "c": 2.977}, "sites": [["Ni", "2e", 0, 0.5, 0.5], ["Zn", "1a", 0, 0, 0], ["Ge", "1c", 0.5, 0.5, 0]], "relaxed_in": "r²SCAN", "starting_structure": "a calculated one from the Alexandria database"}, "values": {"unscreened_plasma_energy_of_free_electrons_eV": 6.63, "least_unscreened_plasma_energy_over_polarisations_eV": 6.27, "polarisation_of_plasmon_and_onset": "along c", "lowest_plasmon_eV": 18.53, "interband_onset_eV": null, "reflectance_percent": {"450 nm": 36, "550 nm": 46, "633 nm": 53, "650 nm": 54}, "permittivity_at_633_nm": {"ε1": -3.9, "ε2": 11}, "dip_in_reflectance": {"wavelength_nm": 400, "reflectance_percent": 29}, "interband_ε2": {"0.5 eV": 26, "0.75 eV": 15, "1 eV": 9.1, "1.25 eV": 11, "1.5 eV": 16, "2 eV": 10, "3 eV": 6.6, "5 eV": 10}, "plasmonic_quality_−ε1/ε2_at_633_nm": 0.35, "colour_CIELAB": {"L*": 74, "a*": 1, "b*": 12, "C*": 12}, "sunlight_absorbed_by_an_opaque_piece_percent": 40, "daylight_through_a_10_nm_film_percent": 40, "width_of_hyperbolic_range_eV": 0.0, "absorption_of_a_small_sphere_in_water_um2_per_um3": {"400 to 700 nm": 24, "700 to 1350 nm": 7.0}, "mean_interband_ε2_from_800_to_2500_nm": 14}, "ground_state": {"method": "r²SCAN", "program": "dft", "energy_above_hull_meV_per_atom": 64, "magnetic_order": "none"}, "notes_on_the_results": {"notes": ["The free electrons' plasma energy is 6.63 eV (6.3 across c and 7.3 along c). The plasmon is given for light polarised along c, where the crystal conducts best. That polarisation's ε₁ first rises through zero at 2.76 eV, but with an ε₂ of 6.4 that is too damped to count as a plasmon. The lowest zero that is sharp, or has little loss, is the plasmon at 18.53 eV.", "Up to 8 eV, the mean ε₂ of the transitions between bands has local peaks of 16 at 1.5 eV, 15 at 4.4 eV and 15 at 5.5 eV. For light polarised along c, the ε₂ of the transitions between bands is already over 1 at 0.3 eV, the lowest energy that is looked at, so no onset is given. A clear window, in which it stays under 1 just above the plasmon, is looked for only where the plasmon lies under 5 eV.", "At 633 nm, by axis, ε is −2.4 + 11i across c and −6.7 + 11i along c. Depending on the polarisation, it reflects 49% across c and 60% along c, a contrast of 11 points.", "Between 0.5 and 5 eV, a small sphere of it in water absorbs with its most prominent peak at 2.76 eV, where its cross-section for each volume is 30 μm² per μm³ and ε is −0.03 + 6.4i for the polarisation that absorbs most. By 5 eV that cross-section has risen further, to 40. The sphere's plasmon needs ε₁ near −3.5 and a small ε₂.", "From 2.24 eV to 2.76 eV, ε₁ is negative for one polarisation and positive for another, and that is the widest of several such stretches. But to count as hyperbolic it has to be larger in size than ε₂ in both, and no such range is 0.05 eV wide. Within that stretch it comes nearest at 2.69 eV, where ε is 0.94 + 8.9i across c and −0.77 + 6.7i along c.", "The remaining notes are on the crystal's structure and ground state.", "Another structure of this formula, one from the Materials Project in space group Fm-3m, lies 15 meV per atom below the crystal."]}, "run_times": {"this_property": ["r²SCAN single point with independent-particle optics (4 atoms, 1,296 k-points, 648-point k-mesh for the optics, 59 bands, k·p interpolation between the k-points): 90 s on 4 vCPUs (Intel Xeon)."]}}